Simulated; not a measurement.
{"formula": "RbLiHfS3", "space_group": "Cmcm", "property": "point defect", "of": {"defect": "Ba on Rb's site"}, "method": {"name": "r²SCAN supercell at one k-point, searched from several starting structures in PBEsol, corrected for its size, and set against HSE06's band edges", "program": "VASP 6.6.1, with our DFT code for the band edges and the permittivity, and pydefect 0.10.1 for the correction"}, "notes": ["Charges from +1 to −1 were calculated, in a supercell of 60 atoms whose images lie 10.0 Å apart. There, at one mean-value k-point, away from Γ, VASP relaxed ten defect structures with PBEsol, and then, with r²SCAN, the best at each charge that the defect held. A relaxation stops, often at its first step in the second functional, once it is predicted to gain under 4 meV more in the first or 8 meV in the second, and that gain is counted. One that runs out of steps may have up to 50 meV left. The size correction (after Kumagai and Oba) uses a static permittivity of 7 to 42 by axis.", "The remaining notes are on the crystal's structure and ground state.", "The gap in r²SCAN is typically 20 to 30% too narrow, by our tests."], "caution": "Some of these results are doubtful; see the notes after them.", "structure": {"cell": {"a": 3.789, "b": 14.504, "c": 9.967}, "sites": [["Rb", "4c", 0, 0.2624, 0.25], ["Li", "4c", 0, 0.5432, 0.25], ["Hf", "4a", 0, 0, 0], ["S", "4c", 0, 0.9517, 0.25], ["S", "8f", 0, 0.3837, 0.5433]], "relaxed_in": "r²SCAN", "starting_structure": "a calculated one, made by putting other elements into a structure from the Materials Project or the Crystallography Open Database and relaxing it with the learned potential PET-OMat"}, "values": {"host_band_gap_eV": 2.51, "stable_charges": [1, 0], "further_charges_may_be_stable": true, "transition_levels": [{"charges": "+1/0", "above_valence_band_eV": 2.5, "below_conduction_band_eV": 0.02, "kind": "shallow donor"}], "formation_energy_with_fermi_level_at_valence_band_top_eV": {"+1": -1.98, "0": 0.52}, "formation_energy_with_fermi_level_in_mid_gap_eV": -0.72, "growth_for_these_energies": {"favours_the_defect": "most", "chemical_potentials_from_elements_at_0_K_eV": {"Ba": -2.47, "Rb": -1.03}, "in_equilibrium_with": ["the phases into which the crystal would decompose, in its place", "solid Li₂HfS₃ from Alexandria", "solid Rb₂HfS₃ from Alexandria", "solid Li₂S from the Materials Project", "solid Ba₄HfS₆ (structure by analogy)", "solid RbHf₂S₄ (structure by analogy)"]}}, "ground_state": {"method": "r²SCAN", "program": "our DFT code", "energy_above_hull_meV_per_atom": 6, "magnetic_order": "none"}, "notes_on_the_results": {"notes": ["Aligned by the mean electrostatic potential, HSE06's valence-band top lies 0.34 eV below r²SCAN's, and its conduction-band bottom 0.21 eV above r²SCAN's, whose gap is 1.96 eV with the supercell's settings. These values leave out spin–orbit coupling, which narrows the ground state's gap by 0.02 eV. Unless it is said below, a deep level stays put while those edges move, so its depth changes by that edge's shift.", "The level (+1/0) is shallow: no deeper state of its electron was found by a search that began in PBEsol, and a hydrogen-like model with a calculated band mass of 0.58 free-electron masses binds it by roughly 0.016 eV.", "At a charge of +1, it has 8 S at 3.20 to 3.46 Å, 2 Li at 3.72 Å and 2 Rb at 3.94 Å, where Rb had 8 S at 3.33 to 3.51 Å, 2 Li at 3.70 Å and 2 Rb at 3.79 Å.", "These energies put the crystal 6 meV per atom above its competing phases of other formulas, which is within the functional's error, so it is taken as level with them, which narrows the chemical potentials' range or fixes them.", "At a charge of −1 the extra electrons spread widely from each of the search's usual starting structures that settled in PBEsol, whose conduction band lies too low. So four distorted starting structures were relaxed again at a k-point where that band lies 0.42 eV higher. None gave a settled structure with those electrons localised in the gap. A DX centre isn't ruled out.", "With the Fermi level less than 1.98 eV above the valence-band top its energy is below zero, so it would form until it had pushed the Fermi level back.", "Only the nearest neighbours are listed, so longer bonds may be left out. HSE06 often makes so wide a gap too narrow, by a few tenths of an eV or, in the widest, by over 2 eV, so levels may lie further from one edge or both than is given, and one just inside the true gap may be missed. The edges' error also passes into the formation energies of charged states, and of those with a shallow or localised carrier.", "Another form of this crystal is 2 meV per atom lower, so this one may be unstable to a distortion that this supercell can't hold."], "on_the_method": {"known_error": "Twenty donors' levels were 0.15 eV from measured ones on average, but the seven deeper than 0.1 eV were 0.4 off and the worst 1.4; formation energies were 0.5 eV off for Schottky and Frenkel pairs, nearly all in halides, and a like calculation of neutral oxygen vacancies was 0.8 eV off."}}, "run_times": {"this_property": ["Our DFT code, r²SCAN single point (12 atoms, 48 k-points): 9 s on 4 vCPUs (AMD EPYC).", "Our DFT code, HSE06 single point with band energies (12 atoms, 48 k-points, bands at 3 k-points): 77 s on 16 vCPUs (AMD EPYC).", "Our DFT code, r²SCAN single point with band energies (12 atoms, 80 k-points, bands at 4 k-points): 11 s on 4 vCPUs (AMD EPYC).", "Our DFT code, r²SCAN DFPT Γ-point phonons, permittivity and Born charges with their ground state (12 atoms, 81 k-points, 375-point k-mesh for the density and further k-points of its own for the field's response): 87 s on 16 vCPUs (AMD EPYC).", "pydefect, finite-size charge corrections, 9 runs: 2 to 5 s each on 4 vCPUs (Intel Xeon), summing to 24 s.", "Its runs, timed or not, include those on the perfect crystal, and any on an element, but not those behind its hull of competing phases."]}}